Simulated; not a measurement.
{"formula": "Ca3Ce2TiAs6", "space_group": "C2/m", "property": "spin–orbit splittings at the band edges", "method": {"name": "r²SCAN with spin–orbit coupling", "program": "dft", "known_error": "In our tests on 11 semiconductors with no atom heavier than tellurium, r²SCAN's split-off energies were typically 5% under the measured ones (in Carrier and Wei, arXiv:cond-mat/0403409), while its gaps are usually too narrow, and its spin splittings have had only one test against measurement (Sakano et al., arXiv:1205.3005)."}, "notes": ["The bands, and so the gap, were made self-consistent with spin–orbit coupling, with no atom moved.", "The crystal has an inversion, which with time reversal keeps every level twofold, so no band's spins are split.", "Coordinates of k are in the reciprocal axes of the conventional cell.", "The remaining notes are on the crystal's structure and ground state.", "r²SCAN leaves the 4f electron of trivalent Ce at the Fermi level, which can make an insulator a metal. A partly filled 4f shell has several states in r²SCAN, and a calculation can end in one that is up to 0.1 eV per atom above the lowest."], "caution": "The crystal's structure or ground state is in some doubt; see the notes after the results.", "structure": {"cell": {"a": 7.117, "b": 12.336, "c": 7.197, "beta": 109.41}, "sites": [["Ca", "2a", 0, 0, 0], ["Ca", "4g", 0, 0.3297, 0], ["Ce", "4h", 0, 0.1661, 0.5], ["Ti", "2d", 0, 0.5, 0.5], ["As", "4i", 0.2642, 0, 0.727], ["As", "8j", 0.2319, 0.3434, 0.7267]], "relaxed_in": "r²SCAN", "starting_structure": "a calculated one from the Alexandria database"}, "values": {"r²SCAN_gap_without_the_coupling_eV": 0.44, "r²SCAN_gap_with_the_coupling_eV": 0.42, "valence_top_at": "Γ", "conduction_bottom_at": "zone-boundary point k = (0, 1, 0)", "valence_spin_splitting_meV": 0, "valence_spin_splitting_coefficient_α_eV_Å": 0, "conduction_spin_splitting_meV": 0, "conduction_spin_splitting_coefficient_α_eV_Å": 0}, "ground_state": {"method": "r²SCAN", "program": "dft", "energy_above_hull_meV_per_atom": 39, "magnetic_order": "none"}, "notes_on_the_results": {"notes": ["Without the coupling, the valence edge at Γ has three levels within 152 meV. With it, the second pair of levels there lies 22 meV lower than the first, and the third 166 meV lower. The closest fit to one threefold level has a split-off energy of 37 meV. That doesn't count as a value, since unrelated levels can fit so small an energy by chance.", "Without the coupling, the conduction edge isn't a threefold level that lies clear of the other bands, so it gets no split-off energy.", "The remaining notes are on the crystal's structure and ground state.", "In r²SCAN, a gap as narrow as this crystal's is often half the real one, or less.", "Its Ce comes out tetravalent, with no moment, which is doubtful in a compound without N, O, F or Cl: in our tests Ce was trivalent in all 30 such compounds that had a gap and a measured structure, though most of their formulas ask for that. So the real crystal, if it exists, may have moments on Ce, and then a narrower gap or none, whatever the method's usual error."]}, "run_times": {"this_property": ["r²SCAN+SOC single point with band energies (12 atoms, 60 k-points, with a search for the band edges over many further k-points): 47 s on 16 vCPUs (Intel Xeon)."]}}